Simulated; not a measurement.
{"material": "amorphous SiO₂/largely crystalline HfO₂ with an oxide layer of Tm, at 10.9×10¹⁴ cations/cm²", "family": "thinner and thicker dipole layers between amorphous silica and largely crystalline hafnia", "design": {"dopant": "Tm", "codopant": null, "share": 50, "cations": 12}, "added_cations_1e14_per_cm2": {"Tm": 10.88}, "method": "Learned potentials made this structure. NEP89 quenched the two films, and PET-MAD relaxed them, and then, with every mass set to 25 u, melted the middle of the stack at 5000 K, held it at 3200 K for 4.5 ps, cooled it to 1400 K in 9 ps and then to 100 K, and relaxed it. r²SCAN in our DFT code at 500 eV (PAW, Γ point, dipole correction) then relaxed it for up to 12 steps, towards 0.12 eV/Å. Atoms tagged 0 stayed where the potentials put them, and those tagged 2 moved as one body. The undoped stacks' and crystalline oxides' values were calculated beforehand in our DFT code, with the same PAW files. A threshold shift is the vacuum step of a blank, which is the same stack with a layer of HfO₂, less this stack's. The learned potential is poor for open 4f shells, so it melted Lu in place of Tm, and only the DFT relaxation tells the two apart. There Tm is trivalent, with its 4f electrons held in the core, so their levels are left out of the gap. The blank's layer has as many cations as this one. What HSE06 adds to the blank is taken from a blank with eight. No cell was tested for whether bonds still join the silica to the hafnia.", "check_against_measurements": "At this dose the method failed its check. With La, Al and Y, mean shifts from the blank were 0.37 V off, where predicting no shift gives 0.29, though the three came out in the measured order. From the stack with no layer, which wasn't the check's zero, they were 0.20 V off. The measured values were interpolated or scaled from other doses, and the other elements and quantities are unchecked at this one. No measured shift was compared for Tm.", "limits": "There is no silicon channel, gate metal or fixed charge, and the layer was put at the interface by hand. The potentials have no explicit long-range electrostatics. PET-MAD's energies favour large dipoles more than r²SCAN's do, so it probably exaggerates differences between layers. The slab's free faces can set its gap. The melt's height is fixed by an assumed volume for each oxide, which the added thickness mostly repeats.", "note": "This is one small glass. Its step scatters from glass to glass by 0.6 to 1.2 V, depending on the layer, so only the mean of many is a prediction. A state's shares are as our DFT code divides it among the atoms, and another division would give other shares.", "caution": "Some of these results are doubtful; see the notes after them.", "zero_of_the_shifts": "The blank only adds HfO₂ to HfO₂, which should shift nothing, yet its vacuum step lies 0.41 ± 0.05 V from that of the stack with no layer, for an unknown cause. So the zero of these shifts is unsure by about that much, and those from the blank were mostly more negative than the measured ones. This layer's mean shift is negative from the blank and positive from the stack with no layer, so the calculation doesn't show which way it moves a threshold.", "threshold_shift_of_all_cells_V": {"mean": -0.392, "standard_error": 0.08, "cells": 128, "mean_from_the_stack_with_no_layer": 0.018}, "r2SCAN": {"vacuum_step_hafnia_less_silica_eV": -1.987, "slab_gap_eV": 3.57, "highest_filled_state_shares": {"O": 0.95, "Si": 0.01, "Hf": 0.0, "Tm": 0.03}, "lowest_empty_state_shares": {"O": 0.39, "Si": 0.0, "Hf": 0.61, "Tm": 0.0}, "threshold_shift_V": 0.071, "largest_force_left_eV_per_angstrom": 0.338, "dopants": {"Tm": {"effective_coordination_number": 5.22, "oxygen_bond_angstrom": 2.219, "share_of_its_oxygens_on_Si": 0.54, "share_of_its_oxygens_on_Hf": 0.29}}, "Si_O_Si_bridges": 39, "oxygens_on_one_Si": 18, "O_O_bonds": 0}, "structure_from_the_learned_potentials": {"cell_angstrom": [10.5, 10.5, 30.0], "elements": "O Si Si Si O O O Si O O O Si Si O Si O Si Si Si O Si O O Si O O O Si Si O O O O O Si O O Si O O Si O O O O Si O O Si O O O O Si O Si O O O Si Si O O Si O O O O O O O O O O O O O O O Hf O O O Hf O O O Hf O O Hf O Hf O O O O Hf O O O Hf O O Hf O O Hf Hf Hf O O O Hf O Hf O O O O O Hf Hf Hf Hf O O O Hf Hf O O Hf O O O Hf Hf Hf O Hf O O O O O O O Tm Tm O Tm Tm Tm Tm Tm O Tm Tm Tm O O O Tm Tm O O O O O O O O O", "tags": "001111000001101110010001101001100011101001111100110101001111100011011110122121111112121212212111211222211221211221212212121221111222122211212221111111111111111111111111111111", "positions_angstrom": [[3.377, 3.662, 5.689], [4.443, 4.417, 6.673], [6.94, 6.326, 8.894], [5.199, 1.655, 10.72], [0.588, 6.166, 14.163], [5.24, 9.319, 13.462], [4.053, 10.207, 8.137], [3.452, 9.07, 7.135], [10.32, 10.194, 5.502], [0.429, 7.787, 6.786], [9.6, 4.135, 7.0], [5.814, 9.826, 12.03], [3.932, 9.986, 9.765], [0.727, 4.237, 5.045], [3.445, 2.552, 15.388], [3.8, 1.04, 10.211], [1.384, 8.43, 10.734], [1.226, 7.245, 8.134], [0.24, 4.218, 8.119], [5.199, 9.398, 10.585], [5.361, 7.169, 6.617], [0.87, 9.965, 7.957], [9.397, 2.346, 5.012], [8.074, 6.555, 11.658], [10.082, 3.07, 11.905], [4.699, 8.564, 6.23], [8.328, 1.208, 11.698], [9.644, 3.925, 5.413], [10.428, 0.563, 8.632], [2.807, 8.998, 10.276], [8.914, 0.276, 9.288], [4.219, 6.012, 6.55], [7.773, 5.666, 7.645], [6.551, 6.678, 5.625], [0.765, 1.93, 11.49], [4.916, 3.259, 10.848], [10.418, 4.098, 9.657], [0.819, 9.331, 6.457], [6.418, 1.263, 9.723], [2.749, 7.837, 7.972], [1.814, 3.294, 5.892], [7.82, 6.989, 10.075], [0.402, 1.018, 12.819], [7.294, 9.224, 11.951], [4.798, 2.018, 16.2], [3.258, 8.805, 17.217], [6.019, 4.172, 6.28], [0.948, 5.666, 8.23], [7.994, 1.365, 10.134], [8.251, 2.945, 9.841], [9.992, 1.498, 7.379], [9.36, 7.441, 12.346], [1.41, 1.772, 5.481], [4.573, 4.501, 9.695], [2.364, 9.515, 6.006], [7.235, 5.285, 6.135], [10.009, 9.59, 20.055], [0.604, 1.442, 9.9], [0.618, 7.702, 9.524], [9.271, 3.829, 10.721], [0.394, 7.373, 13.153], [4.112, 3.984, 8.197], [5.928, 7.349, 8.145], [10.37, 1.303, 5.798], [6.029, 5.173, 9.561], [2.137, 2.688, 11.746], [1.483, 3.366, 7.49], [8.601, 5.028, 11.503], [6.898, 6.624, 12.707], [0.501, 9.678, 11.046], [3.511, 5.264, 10.598], [8.346, 4.826, 5.019], [3.249, 1.05, 19.454], [3.29, 5.21, 23.171], [10.289, 10.458, 23.168], [8.517, 1.362, 21.107], [6.789, 7.737, 22.981], [8.444, 7.272, 15.458], [3.201, 3.955, 19.162], [3.254, 7.666, 20.893], [5.031, 6.527, 21.329], [1.496, 1.308, 21.345], [5.097, 1.302, 21.304], [10.29, 3.736, 24.556], [1.51, 7.343, 11.953], [8.538, 2.442, 24.928], [8.558, 3.929, 21.098], [1.54, 1.072, 23.45], [3.278, 6.448, 19.303], [5.039, 7.694, 24.936], [3.29, 3.734, 24.553], [8.586, 9.405, 17.786], [5.041, 1.071, 23.45], [6.469, 1.533, 19.064], [1.537, 6.479, 21.321], [8.545, 1.75, 17.696], [3.288, 2.483, 22.967], [8.572, 0.343, 19.197], [6.596, 6.759, 19.212], [1.543, 4.882, 24.987], [3.29, 10.456, 23.165], [8.54, 6.328, 23.468], [1.539, 2.442, 24.921], [1.489, 3.812, 20.968], [1.486, 5.215, 19.4], [8.54, 10.138, 24.984], [10.29, 5.212, 23.175], [6.578, 7.897, 20.865], [10.289, 8.991, 24.563], [1.451, 10.48, 19.707], [2.129, 9.109, 18.363], [5.04, 2.44, 24.922], [10.282, 2.487, 22.969], [8.577, 5.377, 19.508], [5.04, 4.881, 24.986], [10.432, 7.862, 20.911], [10.281, 7.738, 22.982], [8.537, 7.695, 24.943], [10.185, 4.008, 19.127], [6.788, 2.485, 22.968], [3.506, 7.301, 16.707], [8.539, 1.075, 23.453], [6.799, 2.751, 20.81], [5.042, 6.323, 23.464], [6.791, 3.734, 24.556], [6.897, 4.099, 19.203], [7.024, 9.62, 19.958], [0.098, 1.412, 19.143], [5.103, 0.096, 19.528], [3.29, 8.99, 24.56], [6.792, 5.21, 23.173], [1.541, 10.137, 24.981], [10.264, 2.73, 20.808], [5.039, 10.137, 24.982], [1.537, 7.695, 24.935], [8.542, 4.883, 24.988], [4.991, 5.144, 19.334], [3.252, 2.65, 20.788], [6.79, 8.989, 24.562], [1.216, 5.249, 17.337], [1.54, 6.324, 23.464], [6.791, 10.457, 23.168], [3.287, 7.735, 22.979], [8.476, 6.913, 21.184], [3.641, 4.013, 14.583], [9.674, 3.735, 15.432], [5.566, 0.979, 12.148], [7.396, 1.981, 15.308], [4.853, 10.472, 15.272], [0.122, 2.735, 17.065], [10.353, 6.584, 19.416], [1.383, 0.076, 14.556], [3.19, 5.236, 16.483], [8.34, 0.187, 16.071], [7.432, 7.723, 17.235], [3.374, 4.106, 12.336], [5.095, 4.711, 17.378], [9.116, 2.139, 13.953], [7.277, 8.317, 14.001], [9.926, 5.762, 15.914], [6.568, 9.271, 15.874], [2.236, 2.858, 16.422], [4.635, 9.563, 17.814], [9.321, 9.861, 12.173], [6.612, 2.911, 17.122], [8.472, 5.756, 17.587], [4.731, 9.009, 20.728], [0.431, 8.842, 13.819], [5.017, 3.804, 20.913], [8.561, 10.253, 14.081], [2.93, 9.692, 15.873], [10.381, 1.082, 15.635], [1.733, 9.004, 21.068], [3.188, 1.337, 14.336]]}, "structure_after_r2SCAN": {"cell_angstrom": [10.5, 10.5, 30.0], "elements": "O Si Si Si O O O Si O O O Si Si O Si O Si Si Si O Si O O Si O O O Si Si O O O O O Si O O Si O O Si O O O O Si O O Si O O O O Si O Si O O O Si Si O O Si O O O O O O O O O O O O O O O Hf O O O Hf O O O Hf O O Hf O Hf O O O O Hf O O O Hf O O Hf O O Hf Hf Hf O O O Hf O Hf O O O O O Hf Hf Hf Hf O O O Hf Hf O O Hf O O O Hf Hf Hf O Hf O O O O O O O Tm Tm O Tm Tm Tm Tm Tm O Tm Tm Tm O O O Tm Tm O O O O O O O O O", "tags": "001111000001101110010001101001100011101001111100110101001111100011011110122121111112121212212111211222211221211221212212121221111222122211212221111111111111111111111111111111", "positions_angstrom": [[3.377, 3.662, 5.689], [4.443, 4.417, 6.673], [6.922, 6.299, 8.875], [5.133, 1.582, 10.728], [0.394, 5.89, 14.135], [5.208, 9.056, 13.126], [4.053, 10.207, 8.137], [3.452, 9.07, 7.135], [10.32, 10.194, 5.502], [0.429, 7.787, 6.786], [9.6, 4.135, 7.0], [5.889, 9.639, 11.789], [3.938, 9.876, 9.741], [0.727, 4.237, 5.045], [3.19, 2.367, 15.176], [3.736, 0.886, 10.308], [1.537, 8.242, 10.824], [1.226, 7.245, 8.134], [0.24, 4.218, 8.119], [5.346, 9.349, 10.307], [5.361, 7.169, 6.617], [0.87, 9.965, 7.957], [9.397, 2.346, 5.012], [8.074, 6.429, 11.555], [9.968, 2.93, 11.883], [4.699, 8.564, 6.23], [8.249, 1.044, 11.623], [9.644, 3.925, 5.413], [10.428, 0.563, 8.632], [2.989, 8.739, 10.339], [8.91, 0.183, 9.256], [4.219, 6.012, 6.55], [7.773, 5.666, 7.645], [6.551, 6.678, 5.625], [0.694, 1.837, 11.534], [4.817, 3.188, 10.847], [10.463, 4.007, 9.658], [0.819, 9.331, 6.457], [6.346, 1.273, 9.683], [2.749, 7.837, 7.972], [1.814, 3.294, 5.892], [7.879, 6.933, 10.004], [0.265, 0.907, 12.827], [7.341, 8.984, 11.724], [4.526, 1.926, 16.031], [3.014, 8.642, 16.854], [6.019, 4.172, 6.28], [0.948, 5.666, 8.23], [7.936, 1.268, 10.061], [8.283, 2.821, 9.745], [9.992, 1.498, 7.379], [9.343, 7.292, 12.306], [1.41, 1.772, 5.481], [4.586, 4.461, 9.693], [2.364, 9.515, 6.006], [7.235, 5.285, 6.135], [9.598, 9.167, 19.873], [0.565, 1.308, 9.96], [0.672, 7.727, 9.555], [9.264, 3.706, 10.655], [0.349, 7.161, 13.17], [4.112, 3.984, 8.197], [5.928, 7.349, 8.145], [10.37, 1.303, 5.798], [6.048, 5.125, 9.568], [2.026, 2.669, 11.72], [1.483, 3.366, 7.49], [8.594, 4.917, 11.395], [6.846, 6.396, 12.545], [0.82, 9.527, 11.342], [3.518, 5.287, 10.523], [8.346, 4.826, 5.019], [2.877, 0.581, 19.277], [2.852, 4.713, 22.96], [9.85, 9.962, 22.957], [8.108, 0.891, 20.954], [6.35, 7.241, 22.77], [8.112, 6.989, 15.387], [2.769, 3.509, 18.982], [2.869, 7.155, 20.679], [4.61, 5.996, 21.102], [1.061, 0.811, 21.122], [4.663, 0.826, 21.146], [9.852, 3.239, 24.346], [1.511, 7.048, 11.983], [8.1, 1.946, 24.717], [8.116, 3.46, 20.882], [1.101, 0.576, 23.239], [2.829, 6.025, 19.018], [4.6, 7.198, 24.725], [2.852, 3.238, 24.342], [8.099, 8.96, 17.668], [4.603, 0.575, 23.24], [6.106, 1.04, 18.939], [1.113, 6.005, 21.109], [8.133, 1.326, 17.497], [2.85, 1.987, 22.756], [8.127, -0.092, 19.038], [6.197, 6.314, 19.031], [1.105, 4.386, 24.776], [2.851, 9.96, 22.954], [8.101, 5.831, 23.257], [1.1, 1.945, 24.71], [1.059, 3.337, 20.789], [1.054, 4.747, 19.229], [8.101, 9.642, 24.773], [9.852, 4.715, 22.964], [6.168, 7.42, 20.683], [9.85, 8.495, 24.352], [1.042, 10.058, 19.356], [1.655, 9.085, 17.711], [4.601, 1.944, 24.712], [9.844, 1.991, 22.758], [8.134, 4.923, 19.283], [4.602, 4.385, 24.775], [10.012, 7.416, 20.67], [9.842, 7.242, 22.771], [8.098, 7.199, 24.732], [9.765, 3.572, 18.96], [6.35, 1.989, 22.757], [3.006, 7.118, 16.331], [8.1, 0.579, 23.242], [6.365, 2.285, 20.619], [4.603, 5.827, 23.253], [6.352, 3.238, 24.345], [6.443, 3.637, 19.009], [6.637, 9.161, 19.879], [-0.333, 0.999, 18.922], [4.729, -0.398, 19.429], [2.851, 8.494, 24.349], [6.353, 4.714, 22.962], [1.102, 9.641, 24.77], [9.841, 2.254, 20.615], [4.6, 9.641, 24.771], [1.098, 7.199, 24.724], [8.103, 4.387, 24.777], [4.57, 4.702, 19.152], [2.825, 2.17, 20.586], [6.351, 8.493, 24.351], [0.775, 4.76, 17.163], [1.101, 5.828, 23.254], [6.352, 9.961, 22.957], [2.849, 7.239, 22.768], [8.068, 6.423, 20.989], [3.348, 3.9, 14.5], [9.167, 3.366, 15.325], [5.602, 0.801, 12.098], [6.945, 1.401, 15.08], [4.978, 10.576, 14.706], [-0.213, 2.389, 16.897], [9.919, 6.161, 19.17], [1.322, -0.067, 14.515], [2.778, 5.073, 16.335], [8.147, -0.256, 15.932], [6.854, 7.366, 17.025], [3.126, 4.223, 12.276], [4.688, 4.528, 17.196], [8.823, 1.771, 13.798], [7.135, 8.08, 13.809], [9.528, 5.415, 15.782], [6.262, 9.003, 15.638], [1.846, 2.414, 16.077], [4.313, 8.917, 17.864], [9.353, 9.664, 12.009], [6.383, 2.618, 16.883], [7.953, 5.213, 17.352], [4.341, 8.516, 20.654], [0.428, 8.599, 13.884], [4.584, 3.307, 20.718], [8.422, 9.944, 13.879], [3.116, 9.657, 15.586], [10.092, 0.755, 15.516], [1.377, 8.479, 20.566], [3.111, 1.235, 14.012]]}, "notes_on_the_results": {"known_limit": "Where our DFT code holds a lanthanide's 4f shell in the core, it uses pslibrary's PAW files with an added f projector. That projector was set by agreement with VASP, so a repeat in VASP isn't wholly independent. "}, "run_times": ["melt and quench of 2 cells with the learned potential PET-MAD, 64 runs (174 atoms): 3,238 to 5,021 s each on 4 vCPUs (AMD EPYC).", "r²SCAN relaxation in our DFT code, 128 runs (174 atoms): 156 to 1,093 s each on 16 vCPUs (AMD EPYC, Intel Xeon).", "HSE06 single point in our DFT code, 4 runs (174 atoms): 609 to 1,750 s each on 16 vCPUs (AMD EPYC, Intel Xeon)."]}